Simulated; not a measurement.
{"formula": "Nb2RhIr9", "space_group": "P4/mmm", "property": "Mössbauer parameters", "of": {"nucleus": "193Ir"}, "method": {"name": "r²SCAN", "program": "dft", "known_error": "These runs use's own PAW data, which differ from the ground state's."}, "notes": ["Spin–orbit coupling is left out, which can move the gradients at and beside Ir. In our tests it moved some heavy elements' by next to nothing, and Bi's in Bi₂Se₃ by over half."], "caution": "Some of these results are doubtful; see the notes after them.", "structure": {"cell": {"a": 3.879, "c": 11.647}, "sites": [["Nb", "2g", 0, 0, 0.3304], ["Rh", "1a", 0, 0, 0], ["Ir", "1c", 0.5, 0.5, 0], ["Ir", "2e", 0, 0.5, 0.5], ["Ir", "2h", 0.5, 0.5, 0.3331], ["Ir", "4i", 0, 0.5, 0.1655]], "relaxed_in": "r²SCAN", "starting_structure": "a calculated one from the Alexandria database"}, "values": {"sites": {"Ir1": {"isomer_shift_mm_per_s": 0.16, "quadrupole_splitting_mm_per_s": 0.29, "Vzz_1e21_V_per_m2": 1.86, "asymmetry": 0, "Vzz_axis": "along c"}, "Ir2": {"isomer_shift_mm_per_s": 0.58, "quadrupole_splitting_mm_per_s": 0.31, "Vzz_1e21_V_per_m2": 1.99, "asymmetry": 0.29, "Vzz_axis": "along c"}, "Ir3": {"isomer_shift_mm_per_s": 0.64, "quadrupole_splitting_mm_per_s": -0.57, "Vzz_1e21_V_per_m2": -3.66, "asymmetry": 0, "Vzz_axis": "along c"}, "Ir4": {"isomer_shift_mm_per_s": 0.41, "quadrupole_splitting_mm_per_s": -0.1, "Vzz_1e21_V_per_m2": -0.58, "asymmetry": 0.63, "Vzz_axis": "along c"}}, "mean_isomer_shift_mm_per_s": 0.47}, "ground_state": {"method": "r²SCAN", "program": "dft", "energy_above_hull_meV_per_atom": 42, "magnetic_order": "none"}, "notes_on_the_results": {"notes": ["The parameters are for atoms at rest. Velocities are for the γ ray of 73 keV. The splitting has the sign of eQVzz, for the ground level's tabulated quadrupole moment Q of +751 mb (Stone, IAEA, INDC(NDS)-0833, 2021). A site's number counts its element's sites in the structure's order.", "At Ir1, a coarser mesh of k-points changes the quadrupole splitting by 0.05 mm/s.", "At Ir3, a coarser mesh of k-points changes the quadrupole splitting by 0.03 mm/s.", "At Ir4, a coarser mesh of k-points changes the quadrupole splitting by 0.02 mm/s.", "By Löwdin's projections in the DFT code, Ir1's d orbitals hold 7.88 electrons, and dxy + dx²−y² − (dxz + dyz)/2 − dz² is +0.02, with z along the axis of Vzz; Ir2's d orbitals hold 7.89 electrons, and dxy + dx²−y² − (dxz + dyz)/2 − dz² is −0.02, with z along the axis of Vzz; Ir3's d orbitals hold 7.88 electrons, and dxy + dx²−y² − (dxz + dyz)/2 − dz² is +0.05, with z along the axis of Vzz. These counts move charge from anions to cations, so they compare only between sites with like neighbours, and to about 0.03 electron. A positive imbalance makes Vzz more positive, but uneven p orbitals, which aren't counted, often outweigh it.", "The isomer shift is against Ir metal, from the density at the nucleus by a straight line that is fitted to the measured shifts of 7 sites. So few sites make the known error itself unsure, and five of them are complex ions, which we calculated in salts of our own choice."]}, "run_times": {"this_property": ["r²SCAN single point with electric field gradients (12 atoms, 1,024 k-points): 65 s on 4 vCPUs (Intel Xeon).", "r²SCAN single point with electric field gradients on a coarser k-mesh as a check (12 atoms, 486 k-points): 53 s on 4 vCPUs (Intel Xeon).", "r²SCAN single point (12 atoms, 486 k-points): 22 s on 4 vCPUs (AMD EPYC).", "Together these used 9.3 vCPU-minutes."]}}